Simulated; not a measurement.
{"material": "RbGa7", "space_group": "R-3m (166)", "method": "Plane-wave PAW DFT in our DFT code, on a perfect, fully ordered crystal, which may really be disordered, or stable only at another pressure or temperature. The main method, r²SCAN, relaxed it at 0 K within its space group, and searched its primitive cell for a lower electronic or magnetic state. Its Fermi surface is in r²SCAN, PBEsol, LAK (the meta-GGA of Lebeda, Aschebrock and Kümmel), HSE06 and r²SCAN with spin–orbit coupling, all from that structure and any moments, with no further search. Spin–orbit coupling is left out unless it's named. The interpolated bands were cut into sheets at a row of energies, for a thermal mean at 295 K, and Chambers's formula was summed over the electrons' semiclassical orbits on them, without magnetic breakdown. Except in any section on phonons, the scattering isn't calculated. Every state is assumed to have either the same mean free path λ or the same relaxation time, whose size then cancels from the weak-field Hall coefficient.", "definitions": "The Hall tensor R is that of E = (R B) × J, and is negative for electrons. Its mean is a third of its trace. The Hall density is 1/|eR|, from that mean, and counts the carriers only for a single round pocket. ρλ is the resistivity times an equal path, and its mean is that of the mean conductivity. The Hall mobility is the size of the mean R over the mean resistivity, so in an anisotropic metal it mixes directions. It's left out where the anisotropy is extreme, or puts it above the mobility for every choice of axes. The ballistic conductance is per area of the named plane. x lies along a, y in the plane of a and b, and z at right angles to both.", "tests": "Our tests, as shares of a Hall tensor's largest component (or of 0.5e-10 m³/C, if that is more), for assumed scattering: in the main method, finer meshes and sheets moved about 4,000 metals' tensors at 0 K by a median 0.3%, about one in 100 by over 10%, and the worst by 56%. Our own sum over the triangles stands in for the orbits where the usual sheets failed, where ρλ differs over tenfold between directions, or where the tensors at 0 and 295 K lie very far apart. In PBEsol, VASP with BoltzTraP2 repeated 131 cells of up to 8 atoms within a median 2.5% for equal paths and 5% for equal times, though a tenth were over about 20% off, and the worst 73%. The finer settings moved the mean transverse magnetoresistance at 100 T nm by a median 0.3% of itself and up to 20%, where it's over 0.001%. HSE06's k-mesh is twice as coarse as the others', and neither it nor the phonons' meshes were tested.", "lab_check": "Our Hall coefficients missed their lab check, which was fixed beforehand for equal paths. In 15 nonmagnetic compounds at room temperature, two of them silicides and none an aluminide, the main method's differed from the measured ones by a median 59%, with one sign wrong, and 5 of 14 elements' signs were wrong too. For equal times the compounds' differed by 57%, with no sign wrong. With the phonons' own scattering they differed by 39%, with no sign wrong, in the 14 that gave a value. Most of the measurements are of films or were read off figures, and three doubtful ones were left out. Other studies of three of our worst misses, which we looked for only afterwards, differ from those used by up to tenfold and lie nearer to ours, so these figures may overstate our errors up to twofold.", "doubts": ["Some of these results are doubtful; see the notes after them."], "with_the_phonons'_scattering": "Its phonons weren't calculated, so its stability is unchecked too.", "Hall_coefficient_at_295_K_for_assumed_scattering_1e-10_m3_C": {"r²SCAN": {"equal_mean_free_paths": {"field along a": -73.6, "field along c": -17.3, "mean": -54.8}, "equal_relaxation_times": {"field along a": -37.0, "field along c": 23.4, "mean": -16.8}}, "PBEsol": {"equal_mean_free_paths": {"field along a": -59.4, "field along c": -16.8, "mean": -45.2}, "equal_relaxation_times": {"field along a": -32.1, "field along c": 13.2, "mean": -17.0}}, "LAK": {"equal_mean_free_paths": {"field along a": -73.5, "field along c": -25.9, "mean": -57.7}, "equal_relaxation_times": {"field along a": -37.3, "field along c": 33.6, "mean": -13.7}}, "HSE06": {"equal_mean_free_paths": {"field along a": -59.6, "field along c": -26.1, "mean": -48.4}, "equal_relaxation_times": {"field along a": -35.3, "field along c": 24.4, "mean": -15.4}}, "r²SCAN with spin–orbit coupling": {"equal_mean_free_paths": {"field along a": -73.8, "field along c": -17.5, "mean": -55.1}, "equal_relaxation_times": {"field along a": -37.0, "field along c": 23.5, "mean": -16.8}}}, "its_mean_for_equal_paths": {"sign": "All 5 methods with a value have it negative, though they share that assumption.", "range_across_methods_1e-10_m3_C": 12.5, "as_percent_of_their_mean_size": 24.0}, "from_that_mean": {"r²SCAN": {"sign": "as of electrons", "Hall_density_1e22_per_cm3": 0.114, "Hall_density_per_atom": 0.0256, "Hall_mobility_for_each_nm_of_path_cm2_V_s": 11.1}, "PBEsol": {"sign": "as of electrons", "Hall_density_1e22_per_cm3": 0.138, "Hall_density_per_atom": 0.031, "Hall_mobility_for_each_nm_of_path_cm2_V_s": 10.3}, "LAK": {"sign": "as of electrons", "Hall_density_1e22_per_cm3": 0.108, "Hall_density_per_atom": 0.0243, "Hall_mobility_for_each_nm_of_path_cm2_V_s": 10.5}, "HSE06": {"sign": "as of electrons", "Hall_density_1e22_per_cm3": 0.129, "Hall_density_per_atom": 0.029, "Hall_mobility_for_each_nm_of_path_cm2_V_s": 9.61}, "r²SCAN with spin–orbit coupling": {"sign": "as of electrons", "Hall_density_1e22_per_cm3": 0.113, "Hall_density_per_atom": 0.0255, "Hall_mobility_for_each_nm_of_path_cm2_V_s": 11.1}}, "by_band_in_r²SCAN_for_equal_paths": {"about": "The bands near the Fermi level, upwards in energy, but for those with next to no part. Two that a screw axis sticks together on a face of the zone count as one.", "bands": [{"percent_of_the_conductivity": 26.4, "part_of_the_mean_Hall_coefficient_1e-10_m3_C": 2.67}, {"percent_of_the_conductivity": 73.5, "part_of_the_mean_Hall_coefficient_1e-10_m3_C": -57.3}, {"percent_of_the_conductivity": 0.1, "part_of_the_mean_Hall_coefficient_1e-10_m3_C": -0.207}]}, "magnetoresistance": {"about": "The rise of the resistivity in a field, in % and to no finer than 0.001, for equal paths. It depends only on the field times the path. A mean is over fields and currents along x, y and z. These values have no lab check.", "transverse_mean": {"r²SCAN": {"100 T nm": 3.0, "1000 T nm": 81.0}, "PBEsol": {"100 T nm": 3.0, "1000 T nm": 76.0}, "LAK": {"100 T nm": 2.9, "1000 T nm": 91.0}, "HSE06": {"100 T nm": 2.8, "1000 T nm": 88.0}, "r²SCAN with spin–orbit coupling": {"100 T nm": 3.0, "1000 T nm": 81.0}}, "longitudinal_mean": {"r²SCAN": {"100 T nm": 1.6, "1000 T nm": 30.0}, "PBEsol": {"100 T nm": 1.4, "1000 T nm": 27.0}, "LAK": {"100 T nm": 2.0, "1000 T nm": 38.0}, "HSE06": {"100 T nm": 1.8, "1000 T nm": 37.0}, "r²SCAN with spin–orbit coupling": {"100 T nm": 1.6, "1000 T nm": 30.0}}, "in_r²SCAN_at_100_T_nm": {"field along x": {"current along x": 0.73, "current along y": 1.1, "current along z": 3.9}, "field along y": {"current along x": 1.1, "current along y": 0.68, "current along z": 3.8}, "field along z": {"current along x": 3.9, "current along y": 3.9, "current along z": 3.3}}}, "Fermi_surface": {"r²SCAN": {"rho_lambda_1e-16_ohm_m2": {"along a": 35.5, "along c": 237.0, "mean": 49.5}, "mean_speed_1e5_m_s": 6.23, "ballistic_conductance_1e15_S_m2": {"(0001)": 0.0526, "(10-10)": 0.184, "(11-20)": 0.186, "(10-11)": 0.18}}, "PBEsol": {"rho_lambda_1e-16_ohm_m2": {"along a": 31.9, "along c": 168.0, "mean": 43.7}, "mean_speed_1e5_m_s": 6.34, "ballistic_conductance_1e15_S_m2": {"(0001)": 0.0691, "(10-10)": 0.206, "(11-20)": 0.209, "(10-11)": 0.202}}, "LAK": {"rho_lambda_1e-16_ohm_m2": {"along a": 38.9, "along c": 311.0, "mean": 54.9}, "mean_speed_1e5_m_s": 5.9, "ballistic_conductance_1e15_S_m2": {"(0001)": 0.0431, "(10-10)": 0.167, "(11-20)": 0.169, "(10-11)": 0.163}}, "HSE06": {"rho_lambda_1e-16_ohm_m2": {"along a": 36.1, "along c": 242.0, "mean": 50.4}, "mean_speed_1e5_m_s": 6.46, "ballistic_conductance_1e15_S_m2": {"(0001)": 0.0526, "(10-10)": 0.181, "(11-20)": 0.183, "(10-11)": 0.177}}, "r²SCAN with spin–orbit coupling": {"rho_lambda_1e-16_ohm_m2": {"along a": 35.5, "along c": 237.0, "mean": 49.5}, "mean_speed_1e5_m_s": 6.22, "ballistic_conductance_1e15_S_m2": {"(0001)": 0.0524, "(10-10)": 0.184, "(11-20)": 0.186, "(10-11)": 0.18}}}, "at_0_K": {"Hall_coefficient_1e-10_m3_C": {"r²SCAN": {"equal_mean_free_paths": {"field along a": -69.7, "field along c": -14.2, "mean": -51.2}, "equal_relaxation_times": {"field along a": -38.3, "field along c": 21.1, "mean": -18.5}}, "PBEsol": {"equal_mean_free_paths": {"field along a": -60.0, "field along c": -15.8, "mean": -45.3}, "equal_relaxation_times": {"field along a": -31.8, "field along c": 13.3, "mean": -16.8}}, "LAK": {"equal_mean_free_paths": {"field along a": -70.9, "field along c": -24.9, "mean": -55.6}, "equal_relaxation_times": {"field along a": -42.0, "field along c": 29.6, "mean": -18.1}}, "HSE06": {"equal_mean_free_paths": {"field along a": -54.2, "field along c": -20.2, "mean": -42.9}, "equal_relaxation_times": {"field along a": -36.5, "field along c": 21.7, "mean": -17.1}}, "r²SCAN with spin–orbit coupling": {"equal_mean_free_paths": {"field along a": -69.8, "field along c": -14.3, "mean": -51.3}, "equal_relaxation_times": {"field along a": -38.4, "field along c": 21.2, "mean": -18.5}}}, "largest_change_of_a_component_with_finer_meshes_and_sheets_in_r²SCAN": {"equal_mean_free_paths": {"1e-10_m3_C": 0.39, "percent_of_the_largest_component": 0.6}, "equal_relaxation_times": {"1e-10_m3_C": 0.23, "percent_of_the_largest_component": 0.6}}}, "copper_calculated_likewise": {"Hall_coefficient_at_295_K_1e-10_m3_C": {"with_the_phonons'_scattering": {"r²SCAN": -0.399, "PBEsol": -0.389, "RPBE": -0.477}, "equal_mean_free_paths": {"r²SCAN": -0.357, "PBEsol": -0.358, "LAK": -0.35, "HSE06": -0.375}, "equal_relaxation_times": {"r²SCAN": -0.452, "PBEsol": -0.453, "LAK": -0.444, "HSE06": -0.472}}, "transverse_magnetoresistance_at_100_T_nm_percent": {"r²SCAN": 0.027, "PBEsol": 0.027, "LAK": 0.027, "HSE06": 0.028}}, "structure_in_r²SCAN": {"conventional_cell": {"lengths_A": [6.6248, 6.6248, 28.3792], "angles_deg": [90.0, 90.0, 120.0]}, "primitive_vectors_A": [[3.3124, 1.9124, 9.4597], [-3.3124, 1.9124, 9.4597], [0.0, -3.8248, 9.4597]], "fractional_sites": [["Rb", 0.1952, 0.1952, 0.1952], ["Rb", 0.8048, 0.8048, 0.8048], ["Ga", 0.4554, 0.4554, 0.4554], ["Ga", 0.5446, 0.5446, 0.5446], ["Ga", 0.8182, 0.4193, 0.8182], ["Ga", 0.8182, 0.8182, 0.4193], ["Ga", 0.4193, 0.8182, 0.8182], ["Ga", 0.1818, 0.5807, 0.1818], ["Ga", 0.5807, 0.1818, 0.1818], ["Ga", 0.1818, 0.1818, 0.5807], ["Ga", 0.216, 0.7983, 0.216], ["Ga", 0.216, 0.216, 0.7983], ["Ga", 0.7983, 0.216, 0.216], ["Ga", 0.784, 0.2017, 0.784], ["Ga", 0.2017, 0.784, 0.784], ["Ga", 0.784, 0.784, 0.2017]]}, "notes_on_the_results": {"doubts": ["For a field along at least one axis, the Hall coefficient's sign depends on the scattering.", "In r²SCAN its ρλ differs 6.7-fold between directions, so a polycrystal's Hall coefficient can lie far from this mean."]}, "run_times": ["r²SCAN relaxation of the crystal, with a search for lower electronic states, in our DFT code (16 atoms): 487 s on 32 vCPUs (AMD EPYC 9755).", "r²SCAN Fermi sheets at 295 K, with their orbits in a magnetic field, in our DFT code (16 atoms): 129 s on 16 vCPUs (AMD EPYC).", "r²SCAN Fermi sheets at 0 K, with their orbits in a magnetic field, in our DFT code, 2 runs (16 atoms): 112 to 131 s each on 16 vCPUs (Intel Xeon).", "PBEsol Fermi sheets at 295 K, with their orbits in a magnetic field, in our DFT code (16 atoms): 73 s on 16 vCPUs (AMD EPYC).", "PBEsol Fermi sheets at 0 K, with their orbits in a magnetic field, in our DFT code (16 atoms): 54 s on 16 vCPUs (Intel Xeon).", "LAK Fermi sheets at 295 K, with their orbits in a magnetic field, in our DFT code (16 atoms): 191 s on 16 vCPUs (AMD EPYC).", "LAK Fermi sheets at 0 K, with their orbits in a magnetic field, in our DFT code (16 atoms): 89 s on 16 vCPUs (AMD EPYC 9755).", "HSE06 Fermi sheets at 295 K, with their orbits in a magnetic field, in our DFT code (16 atoms): 141 s on 16 vCPUs (AMD EPYC).", "HSE06 Fermi sheets at 0 K, with their orbits in a magnetic field, in our DFT code (16 atoms): 118 s on 16 vCPUs (AMD EPYC).", "r²SCAN with spin–orbit coupling Fermi sheets at 295 K, with their orbits in a magnetic field, in our DFT code (16 atoms): 948 s on 16 vCPUs (Intel Xeon).", "r²SCAN with spin–orbit coupling Fermi sheets at 0 K, with their orbits in a magnetic field, in our DFT code (16 atoms): 449 s on 16 vCPUs (Intel Xeon)."]}